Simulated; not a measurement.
{"formula": "Y2MnIr4Ga3", "space_group": "P-4m2", "property": "relaxed structure and formation energy", "method": {"name": "r²SCAN", "program": "our DFT code", "known_error": "On magnetic metals in our tests, it missed measured formation enthalpies by 0.08 eV per atom and volumes by 2% on average. Its competing phases and elements may have used any of our builds. Put on one zero, their energies agreed within 0.13 meV per atom in nine of ten, but about one magnetic run in fifty ended in another state."}, "notes": ["A learned potential took the relaxation's first steps, and DFT finished it. No distortion of lower symmetry was looked for, except any that an order of spins or orbitals brings, so the crystal may be unstable against one.", "The values with spin–orbit coupling rest on a further run, with no atom moved and the spins started along c. All the others leave it out. In our tests on six compounds, our DFT code and VASP differed by 0.01 eV per atom on average in the coupling's effect on the formation energy.", "The hull is built from a list of measured and predicted phases of these elements, in the same method. Most of those were relaxed by a learned potential and then loosely by DFT, which in a few left the potential's cell as it was.", "In our tests the cohesive energies of 22 transition metals missed by 0.4 eV per atom on average, and a compound carries its elements' errors in proportion.", "The states at the Fermi level are averaged over about 0.1 eV.", "A label such as Ir1 counts that element's sites, in the structure's order.", "Our list of phases has no other structure of this formula, so none was compared.", "r²SCAN can give a metal moments that are too large, or that the real one lacks, and can choose the wrong order."], "structure": {"cell": {"a": 4.199, "c": 10.168}, "sites": [["Y", "2g", 0, 0.5, 0.2657], ["Mn", "1a", 0, 0, 0], ["Ir", "1c", 0.5, 0.5, 0.5], ["Ir", "1d", 0, 0, 0.5], ["Ir", "2g", 0, 0.5, 0.8665], ["Ga", "1b", 0.5, 0.5, 0], ["Ga", "2g", 0, 0.5, 0.6274]], "relaxed_in": "r²SCAN", "before_relaxation": {"source": "a calculated one from the Alexandria database", "space_group": "P-4m2", "cell": {"a": 4.115, "c": 10.737}, "sites": [["Y", "2g", 0, 0.5, 0.2602], ["Mn", "1a", 0, 0, 0], ["Ir", "1c", 0.5, 0.5, 0.5], ["Ir", "1d", 0, 0, 0.5], ["Ir", "2g", 0, 0.5, 0.8597], ["Ga", "1b", 0.5, 0.5, 0], ["Ga", "2g", 0, 0.5, 0.6306]]}}, "values": {"formation_energy_eV_per_atom": -0.762, "energy_above_hull_meV_per_atom": 26, "cohesive_energy_eV_per_atom": 5.61, "band_gap_eV": 0.0, "states_at_fermi_level_per_eV_per_atom": 0.36, "unenhanced_sommerfeld_coefficient_mJ_per_K2_per_mol_of_atoms": 0.86, "density_g_per_cm3": 11.21, "volume_Å3_per_atom": 17.93, "magnetic_order": "antiferromagnetic", "kind_of_order_is_decided_in_this_method": true, "net_moment_μB_per_formula_unit": 0.0, "formation_energy_with_spin_orbit_eV_per_atom": -0.745, "band_gap_with_spin_orbit_eV": 0.0, "states_at_fermi_level_with_spin_orbit_per_eV_per_atom": 0.39, "dimensions_of_bonding": 3, "is_polar": false, "nearest_neighbours_Å": {"Ir–Ga": 2.43, "Mn–Ir": 2.5, "Y–Ga": 3.16}, "neighbours": {"Y": "6 Ga (4 at 3.16 and 2 at 3.42 Å), 8 Ir (4 at 3.18 and 4 at 3.26 Å) and 2 Mn at 3.42 Å", "Mn": "4 Ir at 2.50 Å, 4 Ga at 2.97 Å and 4 Y at 3.42 Å [distorted cuboctahedron]", "Ir1 and Ir2": "4 Ga at 2.47 Å, 4 Ir at 2.97 Å and 4 Y at 3.18 Å [distorted cuboctahedron]", "Ir3": "3 Ga (1 at 2.43 and 2 at 2.50 Å), 2 Mn at 2.50 Å and 4 Y at 3.26 Å", "Ga1": "4 Ir at 2.50 Å, 4 Mn at 2.97 Å and 4 Y at 3.42 Å [distorted cuboctahedron]", "Ga2": "5 Ir (1 at 2.43 and 4 at 2.47 Å) and 4 Y at 3.16 Å"}, "shortest_distances_of_other_pairs_Å": {"Ga–Ga": 3.94}, "lowest_mixture_of_other_formulas": [{"formula": "Y2Ir3Ga5", "space_group": "Ibam", "share_of_atoms": 0.5, "formation_energy_eV_per_atom": -0.843, "structure_is_from": "Alexandria"}, {"formula": "MnIr", "space_group": "P4/mmm", "share_of_atoms": 0.2, "formation_energy_eV_per_atom": -0.471, "structure_is_by_analogy": true}, {"formula": "YIr2", "space_group": "Fd-3m", "share_of_atoms": 0.15, "formation_energy_eV_per_atom": -0.872, "structure_is_from": "the Materials Project"}, {"formula": "YIrGa", "space_group": "Pnma", "share_of_atoms": 0.15, "formation_energy_eV_per_atom": -0.944, "structure_is_from": "the Materials Project"}], "energy_above_that_mixture_meV_per_atom": 26}, "notes_on_the_results": {"notes": ["The formation energy is relative to hcp Y (ferromagnetic in r²SCAN, unlike the real metal; the moments lower that metal by about 40 meV per Y atom), antiferromagnetic δ-Mn (lower in r²SCAN than its usual form), fcc Ir and α-Ga."]}, "run_times": {"relaxation_and_ground_state": ["The learned potential PET-OMat, first guess at the structure, which DFT may not use (10 atoms): 8 s on 4 vCPUs (Intel Xeon).", "Our DFT code, r²SCAN single point, 6 runs (10 atoms, spin-polarised): from 24 s (288 k-points, light settings) to 77 s (486 k-points) on 4 vCPUs, summing to 3.8 min.", "Our DFT code, r²SCAN single point, 13 runs (spin-polarised): from 15 s (20 atoms, 128 k-points, light settings) to 83 s (40 atoms, 144 k-points) on 16 vCPUs (AMD EPYC), summing to 7.0 min.", "Our DFT code, r²SCAN relaxation, 4 runs (spin-polarised): from 22 s (10 atoms, 256 k-points, 6 steps) to 2.5 min (40 atoms, 81 k-points, 7 steps) on 16 vCPUs (AMD EPYC), summing to 4.1 min.", "Our DFT code, r²SCAN single point with band energies (20 atoms, 288 k-points, bands at 72 k-points, spin-polarised): 49 s on 16 vCPUs (AMD EPYC).", "Our DFT code, r²SCAN single point with density of states (20 atoms, 75 k-points, 600-point k-mesh for the density of states, spin-polarised): 42 s on 16 vCPUs (AMD EPYC).", "Our DFT code, r²SCAN+SOC single point with density of states (20 atoms, 75 k-points, 600-point k-mesh for the density of states): 88 s on 16 vCPUs (AMD EPYC).", "Together these used 4.0 vCPU-hours."]}}